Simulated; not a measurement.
{"material": "Al₀.₇₅Ga₀.₂₅Sb/MgSe₀.₅Te₀.₅ on Al₀.₁₈₇₅Ga₀.₈₁₂₅Sb(110)", "family": "junctions between semiconductors of different families", "design": {"substrate": "Al0.1875Ga0.8125Sb", "face": "110", "first": "Al0.75Ga0.25Sb", "second": "MgSe0.5Te0.5"}, "junction": "Al₀.₇₅Ga₀.₂₅Sb/MgSe₀.₅Te₀.₅ on Al₀.₁₈₇₅Ga₀.₈₁₂₅Sb(110)", "substrate": "Al0.1875Ga0.8125Sb", "face": "110", "method": "VASP. Each layer is strained to the substrate's lattice and relaxed in r²SCAN+rVV10. Its band edges are HSE06's, plus the shift that spin–orbit coupling gives the valence edge in r²SCAN. A superlattice of the two, relaxed in r²SCAN, lines them up. An alloy's conduction edge is the centre of its lowest unfolded valley. Its valence edge comes from the centre of its cell's three top levels, split again by the standard three-band formula, with its parents' calculated splitting under this strain and the cell's own strength of spin–orbit coupling.", "check_against_measurements": {"summary": "Against 14 measured junctions between families, the barrier for holes missed by 0.38 eV on average and by up to 0.75. Ten have germanium or its tin alloy as one side, six of them from one laboratory, and all ten steps came out too large in size. Only two join a III–V to a II–VI, and both came out about 0.2 eV too small. The other two, with silicon and copper chloride, came out 0.6 eV too small, and silicon-rich layers were left out of these rules after that was seen. Ten were measured on (001), where the offset depends on the interface's make-up, and all were calculated on (110). Barriers for electrons missed by 0.34 on average, their changes were no better than predicting none, and the gaps weren't scored.", "properties": {"barrier for holes": {"bar": "missed, with values 0.38 eV off on average against a bar of 0.34, though its error in a change is 0.17 where predicting no change has 0.49", "least_change_taken_as_resolved": "0.65 eV"}}, "failed": {"barrier for electrons": "an error in a change of 0.34 eV, against a bar of 0.17 and 0.33 for predicting no change"}}, "limits": "The atoms are at rest and the interfaces abrupt. Each layer is taken as coherent and uniform, whether or not it could be grown so. This method's gaps are mostly too small, by up to about 0.3 eV in cubic III–V compounds, 0.5 in cubic II–VI ones and 0.9 in ZnO, so it can close a narrow gap that is really open. Real interfaces between families mix and dope each other, which is left out. Against the centre of the top levels in cells of 256 atoms, in r²SCAN without spin–orbit coupling, an alloy's valence edge was mostly within 0.04 eV, but up to 0.12 too low in alloys of very unlike anions, whose highest, partly localised level lay up to 0.18 above it. The small cell also mixes the valleys, so the conduction edge can lie 0.3 eV above the cell's lowest level, and is then uncertain by about 0.1.", "definition": "A barrier is the step in energy that a carrier meets in passing from the first layer into the second, as the mean of the superlattice's two interfaces. For electrons it is the second layer's conduction edge less the first's, and for holes the first layer's valence edge less the second's.", "barriers_eV": {"HSE06": {"electrons": -0.096, "holes": 1.621}, "HSE06 with spin–orbit coupling": {"electrons": -0.096, "holes": 1.658}}, "alignment_as_calculated": "of type II, with electrons in the second layer and holes in the first, whose edges lie 1.27 eV apart, though its smaller barrier is near enough to zero for the method's error to change the type", "first_layer": {"material": "Al0.75Ga0.25Sb", "cell": "one special quasirandom structure of 32 atoms", "unstrained_a_by_Vegards_law_A": 6.151, "mean_strain_in_plane_percent": -0.5, "strain_along_growth_axis_percent": 0.33, "mean_tensile_stress_in_plane_GPa": -0.6, "mean_bond_lengths_A": {"Al–Sb": 2.661, "Ga–Sb": 2.648}, "band_gap_eV": {"HSE06": 1.565, "HSE06 with spin–orbit coupling": 1.363}, "HSE06_valleys_above_conduction_edge_eV": {"Δ": [0.04, 0.03, 0.0], "L": [0.11, 0.11, 0.04, 0.04], "X": [0.09, 0.09, 0.05], "Γ": [0.28]}, "splitting_of_top_two_valence_bands_from_its_parents_under_this_strain_eV": 0.043, "small_cells_own_highest_level_above_the_valence_edge_eV": -0.001, "structure_before_relaxing": {"cell_A": [[8.655, 0.0, 0.0], [0.0, 12.24, 0.0], [0.0, 0.0, 8.725]], "symbols": ["Al", "Sb", "Al", "Sb", "Al", "Sb", "Al", "Sb", "Al", "Sb", "Al", "Sb", "Ga", "Sb", "Ga", "Sb", "Al", "Sb", "Al", "Sb", "Ga", "Sb", "Al", "Sb", "Al", "Sb", "Al", "Sb", "Ga", "Sb", "Al", "Sb"], "positions_A": [[0.0, 0.0, 1.091], [0.0, 1.53, 3.272], [2.164, 3.06, 3.272], [2.164, 4.59, 1.091], [0.0, 0.0, 5.453], [0.0, 1.53, 7.635], [2.164, 3.06, 7.635], [2.164, 4.59, 5.453], [0.0, 6.12, 1.091], [0.0, 7.65, 3.272], [2.164, 9.18, 3.272], [2.164, 10.71, 1.091], [0.0, 6.12, 5.453], [0.0, 7.65, 7.635], [2.164, 9.18, 7.635], [2.164, 10.71, 5.453], [4.327, 0.0, 1.091], [4.327, 1.53, 3.272], [6.491, 3.06, 3.272], [6.491, 4.59, 1.091], [4.327, 0.0, 5.453], [4.327, 1.53, 7.635], [6.491, 3.06, 7.635], [6.491, 4.59, 5.453], [4.327, 6.12, 1.091], [4.327, 7.65, 3.272], [6.491, 9.18, 3.272], [6.491, 10.71, 1.091], [4.327, 6.12, 5.453], [4.327, 7.65, 7.635], [6.491, 9.18, 7.635], [6.491, 10.71, 5.453]]}, "structure_after_relaxing": {"cell_A": [[8.655, 0.0, 0.0], [0.0, 12.24, 0.0], [0.0, 0.0, 8.728]], "symbols": ["Al", "Sb", "Al", "Sb", "Al", "Sb", "Al", "Sb", "Al", "Sb", "Al", "Sb", "Ga", "Sb", "Ga", "Sb", "Al", "Sb", "Al", "Sb", "Ga", "Sb", "Al", "Sb", "Al", "Sb", "Al", "Sb", "Ga", "Sb", "Al", "Sb"], "positions_A": [[0.002, -0.0, 1.088], [0.002, 1.526, 3.274], [2.166, 3.066, 3.279], [2.166, 4.581, 1.091], [0.001, 0.005, 5.458], [-0.0, 1.53, 7.635], [2.166, 3.067, 7.63], [2.164, 4.601, 5.455], [0.003, 6.126, 1.09], [0.0, 7.643, 3.284], [2.167, 9.178, 3.281], [2.164, 10.691, 1.083], [0.003, 6.129, 5.458], [0.008, 7.651, 7.626], [2.167, 9.179, 7.629], [2.17, 10.706, 5.464], [4.326, -0.002, 1.088], [4.326, 1.518, 3.283], [6.489, 3.067, 3.279], [6.489, 4.586, 1.088], [4.324, -0.001, 5.458], [4.327, 1.522, 7.626], [6.489, 3.068, 7.63], [6.491, 4.606, 5.456], [4.324, 6.125, 1.09], [4.328, 7.638, 3.281], [6.488, 9.18, 3.281], [6.491, 10.699, 1.091], [4.324, 6.128, 5.457], [4.32, 7.646, 7.628], [6.488, 9.184, 7.628], [6.484, 10.715, 5.454]]}}, "second_layer": {"material": "MgSe0.5Te0.5", "cell": "one special quasirandom structure of 32 atoms", "unstrained_a_by_Vegards_law_A": 6.193, "mean_strain_in_plane_percent": -1.18, "strain_along_growth_axis_percent": 0.97, "mean_tensile_stress_in_plane_GPa": -0.7, "mean_bond_lengths_A": {"Mg–Se": 2.582, "Mg–Te": 2.765}, "band_gap_eV": {"HSE06": 3.09, "HSE06 with spin–orbit coupling": 2.925}, "HSE06_valleys_above_conduction_edge_eV": {"Γ": [0.0], "X": [0.46, 0.46, 0.4], "Δ": [0.63, 0.63, 0.56], "L": [1.21, 1.21, 1.11, 1.11]}, "splitting_of_top_two_valence_bands_from_its_parents_under_this_strain_eV": 0.08, "small_cells_own_highest_level_above_the_valence_edge_eV": 0.055, "structure_before_relaxing": {"cell_A": [[8.655, 0.0, 0.0], [0.0, 12.24, 0.0], [0.0, 0.0, 8.821]], "symbols": ["Mg", "Se", "Mg", "Se", "Mg", "Se", "Mg", "Se", "Mg", "Te", "Mg", "Se", "Mg", "Se", "Mg", "Te", "Mg", "Te", "Mg", "Se", "Mg", "Se", "Mg", "Te", "Mg", "Te", "Mg", "Te", "Mg", "Te", "Mg", "Te"], "positions_A": [[0.0, 0.0, 1.103], [0.0, 1.53, 3.308], [2.164, 3.06, 3.308], [2.164, 4.59, 1.103], [0.0, 0.0, 5.513], [0.0, 1.53, 7.718], [2.164, 3.06, 7.718], [2.164, 4.59, 5.513], [0.0, 6.12, 1.103], [0.0, 7.65, 3.308], [2.164, 9.18, 3.308], [2.164, 10.71, 1.103], [0.0, 6.12, 5.513], [0.0, 7.65, 7.718], [2.164, 9.18, 7.718], [2.164, 10.71, 5.513], [4.327, 0.0, 1.103], [4.327, 1.53, 3.308], [6.491, 3.06, 3.308], [6.491, 4.59, 1.103], [4.327, 0.0, 5.513], [4.327, 1.53, 7.718], [6.491, 3.06, 7.718], [6.491, 4.59, 5.513], [4.327, 6.12, 1.103], [4.327, 7.65, 3.308], [6.491, 9.18, 3.308], [6.491, 10.71, 1.103], [4.327, 6.12, 5.513], [4.327, 7.65, 7.718], [6.491, 9.18, 7.718], [6.491, 10.71, 5.513]]}, "structure_after_relaxing": {"cell_A": [[8.655, 0.0, 0.0], [0.0, 12.24, 0.0], [0.0, 0.0, 8.843]], "symbols": ["Mg", "Se", "Mg", "Se", "Mg", "Se", "Mg", "Se", "Mg", "Te", "Mg", "Se", "Mg", "Se", "Mg", "Te", "Mg", "Te", "Mg", "Se", "Mg", "Se", "Mg", "Te", "Mg", "Te", "Mg", "Te", "Mg", "Te", "Mg", "Te"], "positions_A": [[0.121, 0.146, 1.09], [0.057, 1.591, 3.256], [2.059, 3.204, 3.289], [2.121, 4.514, 1.053], [0.003, 0.305, 5.514], [0.043, 1.582, 7.776], [2.142, 3.079, 7.741], [2.119, 4.484, 5.557], [0.001, 5.99, 0.966], [0.037, 7.538, 3.272], [2.142, 9.316, 3.201], [2.12, 10.768, 1.069], [0.118, 6.095, 5.64], [0.045, 7.558, 7.764], [2.026, 9.2, 7.863], [2.113, 10.766, 5.568], [4.206, 0.026, 0.99], [4.301, 1.592, 3.277], [6.631, 3.079, 3.189], [6.533, 4.514, 1.059], [4.317, 0.169, 5.663], [4.277, 1.607, 7.796], [6.504, 2.927, 7.875], [6.529, 4.483, 5.578], [4.326, 5.868, 1.103], [4.286, 7.567, 3.286], [6.508, 9.2, 3.327], [6.531, 10.776, 1.068], [4.204, 5.982, 5.545], [4.284, 7.587, 7.782], [6.625, 9.063, 7.749], [6.533, 10.785, 5.58]]}}, "superlattice_before_relaxing": {"cell_A": [[8.655, 0.0, 0.0], [0.0, 12.24, 0.0], [0.0, 0.0, 35.141]], "symbols": ["Al", "Sb", "Al", "Sb", "Al", "Sb", "Al", "Sb", "Al", "Sb", "Al", "Sb", "Ga", "Sb", "Ga", "Sb", "Al", "Sb", "Al", "Sb", "Ga", "Sb", "Al", "Sb", "Al", "Sb", "Al", "Sb", "Ga", "Sb", "Al", "Sb", "Al", "Sb", "Al", "Sb", "Al", "Sb", "Al", "Sb", "Al", "Sb", "Al", "Sb", "Ga", "Sb", "Ga", "Sb", "Al", "Sb", "Al", "Sb", "Ga", "Sb", "Al", "Sb", "Al", "Sb", "Al", "Sb", "Ga", "Sb", "Al", "Sb", "Mg", "Se", "Mg", "Se", "Mg", "Se", "Mg", "Se", "Mg", "Te", "Mg", "Se", "Mg", "Se", "Mg", "Te", "Mg", "Te", "Mg", "Se", "Mg", "Se", "Mg", "Te", "Mg", "Te", "Mg", "Te", "Mg", "Te", "Mg", "Te", "Mg", "Se", "Mg", "Se", "Mg", "Se", "Mg", "Se", "Mg", "Te", "Mg", "Se", "Mg", "Se", "Mg", "Te", "Mg", "Te", "Mg", "Se", "Mg", "Se", "Mg", "Te", "Mg", "Te", "Mg", "Te", "Mg", "Te", "Mg", "Te"], "positions_A": [[0.002, 12.24, 1.088], [0.002, 1.526, 3.274], [2.166, 3.066, 3.279], [2.166, 4.581, 1.091], [0.001, 0.005, 5.458], [8.655, 1.53, 7.635], [2.166, 3.067, 7.63], [2.164, 4.601, 5.455], [0.003, 6.126, 1.09], [0.0, 7.643, 3.284], [2.167, 9.178, 3.281], [2.164, 10.691, 1.083], [0.003, 6.129, 5.458], [0.008, 7.651, 7.626], [2.167, 9.179, 7.629], [2.17, 10.706, 5.464], [4.326, 12.238, 1.088], [4.326, 1.518, 3.283], [6.489, 3.067, 3.279], [6.489, 4.586, 1.088], [4.324, 12.239, 5.458], [4.327, 1.522, 7.626], [6.489, 3.068, 7.63], [6.491, 4.606, 5.456], [4.324, 6.125, 1.09], [4.328, 7.638, 3.281], [6.488, 9.18, 3.281], [6.491, 10.699, 1.091], [4.324, 6.128, 5.457], [4.32, 7.646, 7.628], [6.488, 9.184, 7.628], [6.484, 10.715, 5.454], [0.002, 12.24, 9.815], [0.002, 1.526, 12.002], [2.166, 3.066, 12.007], [2.166, 4.581, 9.819], [0.001, 0.005, 14.186], [8.655, 1.53, 16.363], [2.166, 3.067, 16.358], [2.164, 4.601, 14.182], [0.003, 6.126, 9.817], [0.0, 7.643, 12.011], [2.167, 9.178, 12.008], [2.164, 10.691, 9.81], [0.003, 6.129, 14.185], [0.008, 7.651, 16.354], [2.167, 9.179, 16.356], [2.17, 10.706, 14.191], [4.326, 12.238, 9.815], [4.326, 1.518, 12.011], [6.489, 3.067, 12.006], [6.489, 4.586, 9.816], [4.324, 12.239, 14.185], [4.327, 1.522, 16.353], [6.489, 3.068, 16.358], [6.491, 4.606, 14.184], [4.324, 6.125, 9.817], [4.328, 7.638, 12.009], [6.488, 9.18, 12.008], [6.491, 10.699, 9.818], [4.324, 6.128, 14.185], [4.32, 7.646, 16.356], [6.488, 9.184, 16.355], [6.484, 10.715, 14.181], [0.121, 0.146, 18.545], [0.057, 1.591, 20.711], [2.059, 3.204, 20.744], [2.121, 4.514, 18.508], [0.003, 0.305, 22.969], [0.043, 1.582, 25.231], [2.142, 3.079, 25.196], [2.119, 4.484, 23.012], [0.001, 5.99, 18.421], [0.037, 7.538, 20.727], [2.142, 9.316, 20.656], [2.12, 10.768, 18.524], [0.118, 6.095, 23.095], [0.045, 7.558, 25.219], [2.026, 9.2, 25.318], [2.113, 10.766, 23.023], [4.206, 0.026, 18.445], [4.301, 1.592, 20.733], [6.631, 3.079, 20.644], [6.533, 4.514, 18.514], [4.317, 0.169, 23.118], [4.277, 1.607, 25.251], [6.504, 2.927, 25.33], [6.529, 4.483, 23.033], [4.326, 5.868, 18.558], [4.286, 7.567, 20.742], [6.508, 9.2, 20.782], [6.531, 10.776, 18.524], [4.204, 5.982, 23.0], [4.284, 7.587, 25.238], [6.625, 9.063, 25.204], [6.533, 10.785, 23.035], [0.121, 0.146, 27.388], [0.057, 1.591, 29.554], [2.059, 3.204, 29.587], [2.121, 4.514, 27.351], [0.003, 0.305, 31.812], [0.043, 1.582, 34.074], [2.142, 3.079, 34.038], [2.119, 4.484, 31.855], [0.001, 5.99, 27.264], [0.037, 7.538, 29.57], [2.142, 9.316, 29.499], [2.12, 10.768, 27.367], [0.118, 6.095, 31.938], [0.045, 7.558, 34.062], [2.026, 9.2, 34.161], [2.113, 10.766, 31.866], [4.206, 0.026, 27.288], [4.301, 1.592, 29.575], [6.631, 3.079, 29.487], [6.533, 4.514, 27.357], [4.317, 0.169, 31.961], [4.277, 1.607, 34.094], [6.504, 2.927, 34.173], [6.529, 4.483, 31.875], [4.326, 5.868, 27.4], [4.286, 7.567, 29.584], [6.508, 9.2, 29.625], [6.531, 10.776, 27.366], [4.204, 5.982, 31.842], [4.284, 7.587, 34.08], [6.625, 9.063, 34.046], [6.533, 10.785, 31.878]]}, "superlattice_after_relaxing": {"cell_A": [[8.655, 0.0, 0.0], [0.0, 12.24, 0.0], [0.0, 0.0, 35.141]], "symbols": ["Al", "Sb", "Al", "Sb", "Al", "Sb", "Al", "Sb", "Al", "Sb", "Al", "Sb", "Ga", "Sb", "Ga", "Sb", "Al", "Sb", "Al", "Sb", "Ga", "Sb", "Al", "Sb", "Al", "Sb", "Al", "Sb", "Ga", "Sb", "Al", "Sb", "Al", "Sb", "Al", "Sb", "Al", "Sb", "Al", "Sb", "Al", "Sb", "Al", "Sb", "Ga", "Sb", "Ga", "Sb", "Al", "Sb", "Al", "Sb", "Ga", "Sb", "Al", "Sb", "Al", "Sb", "Al", "Sb", "Ga", "Sb", "Al", "Sb", "Mg", "Se", "Mg", "Se", "Mg", "Se", "Mg", "Se", "Mg", "Te", "Mg", "Se", "Mg", "Se", "Mg", "Te", "Mg", "Te", "Mg", "Se", "Mg", "Se", "Mg", "Te", "Mg", "Te", "Mg", "Te", "Mg", "Te", "Mg", "Te", "Mg", "Se", "Mg", "Se", "Mg", "Se", "Mg", "Se", "Mg", "Te", "Mg", "Se", "Mg", "Se", "Mg", "Te", "Mg", "Te", "Mg", "Se", "Mg", "Se", "Mg", "Te", "Mg", "Te", "Mg", "Te", "Mg", "Te", "Mg", "Te"], "positions_A": [[0.009, 12.368, 1.077], [-0.001, 1.693, 3.245], [2.16, 3.234, 3.286], [2.152, 4.665, 1.061], [0.003, 0.165, 5.434], [8.657, 1.7, 7.616], [2.165, 3.242, 7.64], [2.166, 4.772, 5.459], [0.006, 6.206, 1.108], [-0.002, 7.823, 3.235], [2.165, 9.368, 3.288], [2.155, 10.836, 1.077], [0.004, 6.302, 5.422], [0.009, 7.815, 7.604], [2.17, 9.344, 7.651], [2.172, 10.867, 5.484], [4.32, 12.349, 1.083], [4.33, 1.691, 3.245], [6.497, 3.244, 3.313], [6.506, 4.673, 1.091], [4.325, 12.405, 5.427], [4.327, 1.695, 7.6], [6.491, 3.239, 7.654], [6.491, 4.779, 5.484], [4.324, 6.151, 1.188], [4.332, 7.822, 3.261], [6.492, 9.382, 3.271], [6.502, 10.847, 1.058], [4.326, 6.307, 5.442], [4.323, 7.81, 7.625], [6.49, 9.349, 7.638], [6.485, 10.877, 5.466], [0.003, 12.416, 9.805], [0.002, 1.685, 12.006], [2.165, 3.227, 12.039], [2.164, 4.743, 9.842], [0.0, 0.191, 14.212], [8.667, 1.656, 16.419], [2.159, 3.183, 16.362], [2.165, 4.775, 14.215], [0.004, 6.29, 9.795], [-0.002, 7.819, 11.979], [2.167, 9.353, 12.029], [2.163, 10.866, 9.828], [0.005, 6.304, 14.143], [0.003, 7.729, 16.356], [2.163, 9.231, 16.289], [2.174, 10.89, 14.222], [4.326, 12.411, 9.791], [4.327, 1.685, 11.988], [6.492, 3.231, 12.046], [6.492, 4.748, 9.848], [4.326, 12.44, 14.18], [4.317, 1.661, 16.375], [6.497, 3.161, 16.367], [6.49, 4.773, 14.23], [4.325, 6.285, 9.809], [4.331, 7.816, 11.985], [6.489, 9.363, 12.013], [6.494, 10.875, 9.82], [4.323, 6.314, 14.156], [4.326, 7.726, 16.38], [6.494, 9.24, 16.277], [6.481, 10.893, 14.198], [0.149, -0.013, 18.642], [0.045, 1.451, 20.781], [2.05, 3.049, 20.762], [2.146, 4.427, 18.516], [0.014, 0.132, 23.012], [0.041, 1.424, 25.255], [2.151, 2.906, 25.209], [2.116, 4.319, 23.034], [0.008, 5.905, 18.453], [0.048, 7.372, 20.805], [2.16, 9.129, 20.612], [2.133, 10.577, 18.482], [0.124, 5.935, 23.162], [0.043, 7.41, 25.264], [2.04, 9.035, 25.285], [2.121, 10.593, 22.985], [4.179, -0.12, 18.5], [4.283, 1.441, 20.785], [6.604, 2.909, 20.597], [6.507, 4.439, 18.483], [4.313, 0.001, 23.15], [4.286, 1.445, 25.27], [6.501, 2.784, 25.302], [6.536, 4.322, 22.997], [4.318, 5.866, 18.448], [4.278, 7.377, 20.758], [6.491, 8.986, 20.782], [6.517, 10.63, 18.552], [4.203, 5.8, 23.01], [4.289, 7.417, 25.235], [6.617, 8.908, 25.178], [6.532, 10.621, 23.006], [0.12, -0.019, 27.402], [0.044, 1.43, 29.554], [2.042, 3.039, 29.574], [2.12, 4.356, 27.35], [0.003, 0.123, 31.799], [0.026, 1.42, 34.084], [2.156, 2.93, 34.03], [2.111, 4.312, 31.833], [0.004, 5.838, 27.306], [0.043, 7.373, 29.623], [2.157, 9.137, 29.431], [2.121, 10.606, 27.326], [0.115, 5.923, 32.003], [0.017, 7.466, 34.105], [2.036, 9.084, 34.08], [2.116, 10.61, 31.771], [4.204, -0.137, 27.296], [4.284, 1.424, 29.593], [6.609, 2.904, 29.442], [6.533, 4.359, 27.333], [4.319, -0.018, 31.975], [4.303, 1.435, 34.127], [6.5, 2.832, 34.158], [6.536, 4.311, 31.821], [4.324, 5.705, 27.399], [4.282, 7.379, 29.6], [6.493, 9.012, 29.599], [6.528, 10.606, 27.354], [4.206, 5.782, 31.857], [4.315, 7.507, 34.034], [6.623, 9.053, 34.096], [6.535, 10.625, 31.827]]}, "run_times": ["r²SCAN+rVV10 relaxation of a strained layer in VASP, 2 runs (32 atoms): 987 to 3,842 s each on 16 vCPUs (Intel Xeon).", "r²SCAN and HSE06 levels of a strained layer in VASP, 2 runs (32 atoms): 866 to 1,487 s each on 16 vCPUs (AMD EPYC, Intel Xeon).", "r²SCAN levels of a strained layer, without and with spin–orbit coupling, in VASP, 2 runs (32 atoms): 459 to 725 s each on 16 vCPUs (AMD EPYC).", "r²SCAN relaxation of the superlattice in VASP (128 atoms): 4,397 s on 60 vCPUs (Intel Xeon)."]}